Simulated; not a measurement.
{"formula": "TiW4B6", "space_group": "Cmmm", "property": "relaxed structure and formation energy", "method": {"name": "r²SCAN", "program": "our DFT code", "known_error": "On alloys and other crystals with few anions or none in our tests, it missed measured formation enthalpies by 0.05 eV per atom and volumes by 1.5% on average. Its competing phases and elements may have used any of our builds. Put on one zero, their energies agreed within 0.13 meV per atom in nine of ten, but about one magnetic run in fifty ended in another state."}, "notes": ["A learned potential took the relaxation's first steps, and DFT finished it. No distortion of lower symmetry was looked for, except any that an order of spins or orbitals brings, so the crystal may be unstable against one.", "The values with spin–orbit coupling rest on a further run, with no atom moved. All the others leave it out. In our tests on six compounds, our DFT code and VASP differed by 0.01 eV per atom on average in the coupling's effect on the formation energy.", "The hull is built from a list of measured and predicted phases of these elements, in the same method. Most of those were relaxed by a learned potential and then loosely by DFT, which in a few left the potential's cell as it was.", "In our tests the cohesive energies of 22 transition metals missed by 0.4 eV per atom on average, and a compound carries its elements' errors in proportion.", "The states at the Fermi level are averaged over about 0.1 eV.", "A label such as W1 counts that element's sites, in the structure's order.", "The formation energy is relative to ω-Ti (lower in r²SCAN than its usual form), bcc W and α-rhombohedral B.", "Our list of phases has no other structure of this formula, so none was compared."], "values": {"formation_energy_eV_per_atom": -0.57, "energy_above_hull_meV_per_atom": 10, "cohesive_energy_eV_per_atom": 7.27, "band_gap_eV": 0.0, "states_at_fermi_level_per_eV_per_atom": 0.33, "unenhanced_sommerfeld_coefficient_mJ_per_K2_per_mol_of_atoms": 0.77, "density_g_per_cm3": 13.03, "volume_Å3_per_atom": 9.83, "magnetic_order": "none", "formation_energy_with_spin_orbit_eV_per_atom": -0.553, "band_gap_with_spin_orbit_eV": 0.0, "states_at_fermi_level_with_spin_orbit_per_eV_per_atom": 0.34, "dimensions_of_bonding": 3, "is_polar": false, "nearest_neighbours_Å": {"B–B": 1.75, "W–B": 2.31, "Ti–B": 2.37}, "neighbours": {"Ti": "12 B (8 at 2.37 and 4 at 2.41 Å), 4 W at 2.99 Å and 4 Ti (2 at 3.07 and 2 at 3.16 Å)", "W1": "7 B (2 at 2.31, 4 at 2.33 and 1 at 2.48 Å), 8 W (4 at 2.83, 2 at 3.07 and 2 at 3.16 Å) and 2 Ti at 2.99 Å", "W2": "7 B (4 at 2.32, 2 at 2.36 and 1 at 2.51 Å) and 10 W at 2.83 to 3.16 Å", "B1": "2 B at 1.85 Å (112° apart) and 7 W (4 at 2.32, 2 at 2.36 and 1 at 2.48 Å)", "B2": "2 B at 1.80 Å (117° apart), 5 W (4 at 2.33 and 1 at 2.51 Å) and 2 Ti at 2.41 Å", "B3": "3 B (1 at 1.75 and 2 at 1.80 Å), 2 W at 2.31 Å and 4 Ti at 2.37 Å"}, "lowest_mixture_of_other_formulas": [{"formula": "WB", "space_group": "I4_1/amd", "share_of_atoms": 0.727, "formation_energy_eV_per_atom": -0.379, "structure_is_from": "the Materials Project"}, {"formula": "TiB2", "space_group": "P6/mmm", "share_of_atoms": 0.273, "formation_energy_eV_per_atom": -1.115, "structure_is_from": "the Materials Project"}], "energy_above_that_mixture_meV_per_atom": 10}, "structure": {"cell": {"a": 3.075, "b": 22.217, "c": 3.165}, "sites": [["Ti", "2a", 0, 0, 0], ["W", "4i", 0, 0.3848, 0], ["W", "4j", 0, 0.1947, 0.5], ["B", "4i", 0, 0.2732, 0], ["B", "4j", 0, 0.0816, 0.5], ["B", "4j", 0, 0.4606, 0.5]], "relaxed_in": "r²SCAN", "before_relaxation": {"source": "a guess, made by putting other elements into another crystal's structure, and relaxing or resizing it with learned potentials", "space_group": "Cmmm", "cell": {"a": 3.079, "b": 22.129, "c": 3.17}, "sites": [["Ti", "2a", 0, 0, 0], ["W", "4i", 0, 0.3865, 0], ["W", "4j", 0, 0.1949, 0.5], ["B", "4i", 0, 0.2737, 0], ["B", "4j", 0, 0.0823, 0.5], ["B", "4j", 0, 0.461, 0.5]]}}, "notes_on_the_results": {"notes": ["The relaxed crystal is itself among the listed phases, one built by analogy with a form of TiTa₄B₆.", "No lower state came from starting with parallel or opposed spins."]}, "run_times": {"relaxation_and_ground_state": ["The learned potential PET-MAD, first guess at the structure, which DFT may not use (11 atoms): 15 s on 4 vCPUs (AMD EPYC).", "Our DFT code, r²SCAN single point, 3 runs (11 atoms): from 10 s (100 k-points, spin-polarised) to 10 s (480 k-points, light settings) on 4 vCPUs (AMD EPYC), summing to 30 s.", "Our DFT code, r²SCAN single point, 8 runs: from 6 s (11 atoms, 495 k-points, spin-polarised, light settings) to 17 s (22 atoms, 240 k-points, spin-polarised, light settings) on 16 vCPUs (AMD EPYC), summing to 88 s.", "Our DFT code, r²SCAN relaxation, 2 runs (11 atoms): 12 s (480 k-points, 6 steps) and 13 s (960 k-points, 4 steps) on 16 vCPUs (AMD EPYC).", "Our DFT code, r²SCAN single point with band energies (11 atoms, 585 k-points, bands at 463 k-points): 12 s on 16 vCPUs (AMD EPYC).", "Our DFT code, r²SCAN single point with density of states (11 atoms, 200 k-points, 1,600-point k-mesh for the density of states): 10 s on 16 vCPUs (AMD EPYC).", "Our DFT code, r²SCAN+SOC single point with density of states (11 atoms, 200 k-points, 1,600-point k-mesh for the density of states): 18 s on 16 vCPUs (AMD EPYC).", "Together these used 44 vCPU-minutes."]}}